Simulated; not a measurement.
{"film": "Rh", "face": "Rh(111)", "precursor": "Rh(EtCp)(chd)", "co_reactants": ["O3"], "abbreviations": {"EtCpH": "1-ethylcyclopentadiene, C7H10", "EtCp": "ethylcyclopentadienyl, C7H9", "chd": "1,3-cyclohexadiene, C6H8", "C6H6": "benzene, C6H6"}, "about": "A calculated cycle of thermal atomic layer deposition (ALD), in growth on one face of the film itself, so it says nothing of nucleation on another material. Its values are calculated, and use a measurement only where they say so. The precursor and the process may never have been tried, and volatility wasn't calculated. * marks an adsorbed species, (g) a gas and (s) a solid. Formulas show which atoms are joined, and no multiple bonds.", "caveat": "In rev-vdW-DF2's tests of this slab with Cl, CO and an adatom, a finer k-mesh than the energies' moved an energy of adsorption by up to 0.01 eV (0.6%), a wider cell (where the site was the same) by 0.04 eV (2.1%), and more held layers by 0.06 eV (3.0%), where the percentages are of those energies' mean size. The clean slab has no moment in rev-vdW-DF2, but r²SCAN+rVV10 has a magnetic state that is 3 meV an atom lower, which isn't used.", "series": ["Thermal ALD on Rh(111) with O3, in which the metal's precursor changes", "Thermal ALD on Rh(111) from Rh(EtCp)(chd), in which the co-reactant changes", "Thermal ALD from Rh(EtCp)(chd) and O3, in which the film or its face changes"], "conditions": "Rh(EtCp)(chd) at 10 Pa for 2 s, then O3 at 100 Pa for 10 s, each followed by 5 s in vacuum.", "method": {"slab": "The slab was cut from the crystal at rev-vdW-DF2's lattice (a = 3.811 Å), and is 6.6 Å thick, with its lowest 50% of atoms held.", "dft": "Plane-wave PAW DFT in our DFT code. Each adsorbed fragment and each step was calculated alone on a slab about 11 to 14 Å wide. Learned potentials proposed poses and paths, and rev-vdW-DF2 gave the structures and the adsorbates' harmonic vibrations. r²SCAN+rVV10, optB88-vdW and RPBE are single points on those. optB88-vdW is close kin to rev-vdW-DF2, so their agreement shows little. RPBE has no dispersion, and can leave a molecule unbound on those structures, which acts as a false barrier to its landing, so its kinetics means little for bulky precursors.", "network": "The steps were listed by rule: the loss of each ligand, the scissions of small fragments, chosen transfers of H and of ligands, and the ways to volatile products. A step outside that list may be faster. A metal complex or silane that any of our cycles doses is taken only in the pose in which it lands, even where a step makes it on the face. Some have a form that is lower by 0.2 to about 2 eV, so such a step can be far too slow. A larger ligand breaks down only by the one or two routes that a rough search with the learned potential PET-MAD found easiest, and takes H in one order. That choice matters: for one Ru precursor, adding other cycles' carbon fragments cut the growth 7 to 600 times, and the precursor's own deposition thousands of times.", "rates": "Harmonic transition-state theory, on the adsorbates' own modes less a saddle's lowest, with those under 50 cm⁻¹ raised to that, and ideal gases with their full entropy. There's no tunnelling, and equivalent paths count once. Diffusion and a molecule's landing in its adsorbed state are assumed to have no barrier. An atom joins or leaves a solid, with no barrier, as a bare adatom. On a flat face a lone one usually lies well above the solid, so the last ligand may leave more easily at a real step or island. A metal atom can also do so with one of the face's O, as at a kink, and in a further run with one halogen. Either can give etching, which may or may not be real. Where DFT's layers of a compound film's own elements, or of Al or Zn, gather into islands, atoms also pass straight between those and the solids, which can speed etching as well as growth, though a step's values are a lone adatom's. Other atoms first have to leave theirs.", "simulation": "Our own mean-field rate equations, with 15 sites a nm² and nothing fitted to measurements, ran from the clean face for up to 100 cycles. Residues can go on building up for thousands, so even a growth that isn't marked as still changing may later fall, or stop. By-products never return, one with a metal, Si or B but no C or H leaves no faster than its vapour pressure in that functional allows (where it isn't also a reactant, and the calculated solids and 100 Pa of O2 can make it up; RPBE's is often many powers of ten above the others', and can give false etching), and the face keeps its structure. In a cycle, residues stay on top and block the face, and a solid that their chemical potentials favour is only noted. The precursor was also run by itself, on the steps that all its cycles on this face share, and once more with its metal's carbides, nitrides, oxides and phosphides free to grow and one atomic layer of the film within reach. Any carbon of its own can also become graphite, with no barrier, in a third such run, and in no other. In those three its own O, and its N except on a nitride, are crowded as its other fragments are. No other solid has a surface of its own, so the model can miss the growth of an oxide that ends a real window. The cycles ended sooner only where they repeated exactly, or were very slow to integrate. Any others are marked as still changing if their deposit varied by over 5% plus 0.005 atoms a nm² in the last 30, unless they swing. A swing's mean can depend on the time steps. Bare foreign adatoms that are under 1e-20 a site name no solid, unless the face also holds islands of them, or bare carbon chains.", "crowding": "A fragment's binding weakens as in DFT's layers of it, or of one with the same two or more atoms other than H, and steeply beyond the densest, which a small cell can make too sharp for a large ligand. Any other, and NH3, is raised by the layer's spreading pressure times its van der Waals footprint, and if it's volatile by at most its binding. Any attraction in DFT's layers is left out, unless single atoms gather into islands. A gas with a calculated vapour pressure counts as volatile above 1e-4 Pa, a sharp switch that can itself start or stop the growth. Only this cycle's own layers lend their curves, so another cycle on this face may crowd the same fragment differently. A molecule that may lie on top of the layer takes almost no room, so one that evaporates slowly can pile up past a layer. A metal complex's saddle is raised as its reactants are, and any other by the mean of its two sides. There are no hydrogen bonds between unlike species, so NH3 and H2O are hindered too much. In 5678 of our rev-vdW-DF2 calculations of a fragment or a saddle in a layer of another, made after this rule was chosen, the mean rise was 0.52 eV, and 0.80 eV by this rule, whose mean error was 0.50 eV (77% of the rises' mean size). 40% of those layers were of O, CO, Cl or F, and 75% on pure metals. A full layer can jam, since a step's products need their whole size in it, which can give a false lack of growth. Growth can be very sensitive to those sizes: making one residue 7% smaller cut one cycle's a hundredfold, and giving fragments that differ only in H their own sizes, in place of one, moved some onsets by over 200 K, in several functionals alike. The model also assumes that H crowds only H, that bare metal atoms crowd only each other, that a co-reactant's own O, N, halogen, Si, B, Al or Zn species crowd only each other (but for O beside a halide or oxide precursor), and that all the rest crowd each other. In DFT's layers those groups do crowd each other. The assumption stands in for a real layer's defects and for reactions on top of it, so the groups' amounts can add up to more than a real face holds. One further run has a single group. Where a layer was calculated in two cells, and its lone fragment binds more strongly in the wider one than in the narrower, that gain is left out, as is any smaller repulsion."}, "checks_against_measurements": ["This model missed our pass mark against published processes (70% of each outcome right, and temperatures within 50 K, better than guessing their median and 75% in order). So did an earlier version, whose cases guided its changes. It ran at its own doses, on flat faces, and is fitted to no case, but wasn't built blind to any. Growth counted, self-limited or not, at any temperature that the paper tried, unless one foreign solid stayed favoured. The figures are rev-vdW-DF2's. Its new cases are too few for a pass. Of 6 processes that grew the metal, it grew it in 3, but all of those are just old cases with one more dose. In 6 that grew an oxide or a nitride, it grew no metal, but nothing else either. For 7 precursors, its temperatures of decomposition were a mean 219 K from the published ones (42% of the absolute temperature; +162 K with its sign), or 120 K (23%; +40 K) if their carbon can become graphite, against 85 K for guessing their median. Many of the published ones are only upper bounds, and one is disputed. On the old cases, which are no test of the changes, it grew the metal in 19 of the 24 that did (RPBE in 4, and rev-vdW-DF2 in 2 if every adsorbate crowds every other), and wrongly in 3 of the 11 that didn't. It was off by 78 K (16%; +58 K) in 18 lowest reported temperatures of growth, against 47 K for guessing, and by 267 K (50%; +255 K) in 8 of decomposition, or 126 K (24%; +37 K) with graphite, against 86 K. Temperatures outside 50 to 650 °C count as those ends, and without graphite 9 of the 15 precursors didn't decompose below 650 °C. Most of the processes that grew the metal burn the ligands of Ru, Rh or Ir, and none confirms the model's growth from a chloride, or of a silicide or an aluminide.", "Against the tabulated enthalpies of 26 whole reactions of 12 precursors (halides, carbonyls and RuO₄), for each molecule of precursor, the mean absolute error was 1.57 eV (47% of the mean size) in rev-vdW-DF2, 1.59 (47%) in r²SCAN+rVV10, 1.94 (57%) in optB88-vdW and 1.76 (52%) in RPBE. Every one was too far uphill in every method, so the methods' spread doesn't show this error. VASP repeated three of them in all but RPBE, and was a further 0.05 to 0.36 eV uphill (2% to 13% of the error). In rev-vdW-DF2, 93 differences between them of over 0.3 eV (5.1 on average) were 15% off, and 95% had the right sign. So rev-vdW-DF2 missed our pass mark (0.5 eV and 15%). For 3 that burn two precursors' ligands, the mean absolute error was 5.53 eV (8.9% of the mean size) in rev-vdW-DF2, 4.46 (7.1%) in r²SCAN+rVV10, 5.67 (9.1%) in optB88-vdW and 4.88 (7.8%) in RPBE. So rev-vdW-DF2 missed our pass mark (the same).", "Against 15 barriers of small molecules on Ru, Rh, Ir and NiAl, derived from measurements (three are those of functionals that match molecular beams, one of them RPBE), the mean absolute error was 0.41 eV (46% of the mean size) in rev-vdW-DF2, 0.50 (55%) in r²SCAN+rVV10, 0.35 (39%) in optB88-vdW and 0.16 (18%) in RPBE. On average rev-vdW-DF2 put the 7 from the gas 0.56 eV (77%) too low, the 5 splittings on the surface 0.29 eV (31%) too low and the 3 recombinations 0.28 eV (22%) too high. In rev-vdW-DF2, 29 differences between them of over 0.2 eV (0.87 on average) were 58% off, and 86% had the right sign. So rev-vdW-DF2 missed our pass mark (0.2 eV and 25%, with differences under 50% off and 85% right in sign). RPBE met it. Trends between faces are barely tested. No measured case had a halogen, a precursor or a large ligand, or was on Mo or a silicide.", "Against 9 binding energies of H, O and small molecules on Ru, Rh and Ir, derived from measurements, the mean absolute error was 0.33 eV (29% of the mean size) in rev-vdW-DF2, 0.49 (43%) in r²SCAN+rVV10, 0.33 (29%) in optB88-vdW and 0.29 (25%) in RPBE. In rev-vdW-DF2, all of them were too strong. RPBE's error is mostly that of NH₃ and two alkanes, which it binds too weakly or not at all. In rev-vdW-DF2, 7 differences between them of over 0.2 eV (0.61 on average) were 25% off, and 100% had the right sign. So rev-vdW-DF2 missed our pass mark (0.2 eV and 25%, with differences under 50% off and 85% right in sign). Trends between faces are barely tested. No measured case had a halogen, a precursor or a large ligand, or was on Mo or a compound."], "this_network": {"fragments": 124, "steps": {"with a saddle": 210, "with an estimated top": 5, "dropped, since a fragment of theirs falls apart by itself": 1, "left out for want of a value": 1}, "layers": 12, "left_out": ["CH2* + O* → CH* + OH*"]}, "how_steps_are_given": "Each functional's list is the reaction energy and the barrier (electronic, in eV), and log10 of the rate constant per second at 200, 300 and 400 °C. All are for the bare face, and count from reactants that lie apart, so crowding changes them. A rate is the constant times each reactant's coverage, and a landing's is for one site at its dose's pressure. The bonds and the prefactor are rev-vdW-DF2's, and the prefactor goes with the electronic barrier at 300 °C. The lists of fastest steps rank only scissions, chosen transfers and desorption, and not additions or most other reverse steps, which may be faster.", "cycle": {"simulation": "rev-vdW-DF2's at 300 °C", "outcome": "self-limited growth", "its last cycle's balance for each Rh atom, to two figures, without traces but with side reactions, which an endless supply of gas can make huge": "Rh(EtCp)(chd)(g) + 6.7e+06 O3(g) → Rh(s) + 0.69 C6H6(g) + 8.6 CO2(g) + 0.21 CO(g) + 2.7 H2(g) + 1e+07 O2(g) + 3.7 H2O(g)", "route": "One closed route along that cycle's net flows, for one unit of Rh. Others run beside it, so its net reaction needn't be the balance.", "net": {"reaction": "Rh(EtCp)(chd)(g) + 39/2 O3(g) → Rh(s) + C6H6(g) + 7 CO2(g) + 39/2 O2(g) + 11/2 H2O(g)", "electronic energy, and free energy at 200, 300 and 400 °C with each gas at 1 bar, in eV": {"rev-vdW-DF2": [-66.36, -74.77, -76.59, -78.36], "r²SCAN+rVV10": [-75.49, -83.9, -85.72, -87.49], "optB88-vdW": [-67.44, -75.85, -77.67, -79.44], "RPBE": [-69.22, -77.63, -79.45, -81.22]}, "agreement": "The functionals agree on the sign at 300 °C, where they differ by up to 9.13 eV, or 11% of its mean size.", "by_other_methods": {"about": "Enthalpy at 298 K, partly from measurement. The gases and the solid's free atoms are in each method, in Gaussians, with rev-vdW-DF2's vibrations. The atoms condense by their elements' measured enthalpies of sublimation (CRC Handbook, 2000), and a compound forms from its elements in rev-vdW-DF2. It has no spin–orbit coupling, whose lowering of a heavy atom would put deposition further downhill. No rate or simulation uses it. Against the tabulated enthalpies of 12 reductions of gaseous halides and oxides by H₂, the mean absolute error was 0.46 eV (20% of the mean size) in ωB97M-V, 0.55 (23%) in ωB97M(2) and 0.35 (15%) in CCSD(T). So ωB97M-V missed our pass mark (0.5 eV and 15%). On the 26 reactions by which the slabs' methods were checked, the mean absolute error was 0.72 eV (21% of the mean size) in ωB97M-V, 0.85 (25%) in ωB97M(2) and 0.32 (9.4%) in CCSD(T). On the 3 that burn ligands, the mean absolute error was 1.68 eV (2.7% of the mean size) in ωB97M-V, 1.68 (2.7%) in ωB97M(2) and 0.32 (2.1%) in CCSD(T) (on the 1 that gave a value). No scored case had Rh or Ir.", "enthalpy_at_25_°C_eV": {"CCSD(T)": -73.54, "ωB97M-V": -79.78, "ωB97M(2)": -78.41}}}, "doses": [{"dose": "Rh(EtCp)(chd)", "sum": "Rh(EtCp)(chd)(g) + 7/2 O* → Rh(s) + C6H6(g) + CCHCHCHCCHC* + 7/2 H2O(g)", "steps": [{"step": "Rh(EtCp)(chd)(g) → Rh(EtCp)(chd)*", "rev-vdW-DF2": [-1.5, 0.0, 3.7, 3.6, 3.6], "r²SCAN+rVV10": [-1.91, 0.0, 3.7, 3.6, 3.6], "optB88-vdW": [-1.52, 0.0, 3.7, 3.6, 3.6], "RPBE": [0.54, 0.54, -6.9, -5.8, -5.0]}, {"step": "Rh(EtCp)(chd)* → Rh(cyclo[C(CHCH3)CHCHCHCH])(chd)* + H*", "rev-vdW-DF2": [-2.14, 0.36, 10.4, 10.8, 11.2], "r²SCAN+rVV10": [-2.43, 0.32, 10.8, 11.2, 11.5], "optB88-vdW": [-2.07, 0.45, 9.4, 10.1, 10.5], "RPBE": [-0.86, 0.55, 8.3, 9.1, 9.7], "bonds_at_the_saddle": "C–H 1.43 Å", "log10_prefactor": 14.0}, {"step": "Rh(cyclo[C(CHCH3)CHCHCHCH])(chd)* → Rh(chd)* + cyclo[C(CHCH3)CHCHCHCH]*", "rev-vdW-DF2": [-0.38, 6.9, 8.1, 8.9], "r²SCAN+rVV10": [-0.34, 0.6, 6.9, 8.1, 8.9], "optB88-vdW": [-0.37, 0.62, 6.8, 8.0, 8.8], "RPBE": [-1.04, 0.57, 7.3, 8.4, 9.1], "bonds_at_the_saddle": "Rh–C 3.06 Å", "log10_prefactor": 13.4}, {"step": "Rh(chd)* → Rh(cyclo[CH2CHCHCHCHCH])* + H*", "rev-vdW-DF2": [-0.45, 0.58, 6.8, 7.7, 8.3], "r²SCAN+rVV10": [-0.64, 0.51, 7.5, 8.3, 8.8], "optB88-vdW": [-0.33, 0.63, 6.2, 7.2, 7.9], "RPBE": [0.3, 1.04, 1.8, 3.5, 4.8], "bonds_at_the_saddle": "C–H 1.18 Å", "log10_prefactor": 12.7}, {"step": "Rh(cyclo[CH2CHCHCHCHCH])* → Rh* + cyclo[CH2CHCHCHCHCH]*", "note": "Its top is the highest of several saddles.", "rev-vdW-DF2": [-0.04, 0.8, 4.4, 5.8, 6.9], "r²SCAN+rVV10": [-0.05, 0.88, 3.5, 5.1, 6.2], "optB88-vdW": [-0.01, 0.79, 4.4, 5.9, 6.9], "RPBE": [0.1, 0.73, 5.1, 6.4, 7.3], "bonds_at_the_saddle": "Rh–C 2.10 Å", "log10_prefactor": 12.8}, {"step": "cyclo[C(CHCH3)CHCHCHCH]* → cyclo[C(CHCH2)CHCHCHCH]* + H*", "rev-vdW-DF2": [-0.15, 0.6, 7.4, 8.3, 9.0], "r²SCAN+rVV10": [-0.24, 0.57, 7.7, 8.6, 9.2], "optB88-vdW": [-0.04, 0.71, 6.2, 7.4, 8.2], "RPBE": [0.04, 0.75, 5.9, 7.1, 7.9], "bonds_at_the_saddle": "C–H 1.34 Å", "log10_prefactor": 13.6}, {"step": "cyclo[C(CHCH2)CHCHCHCH]* → cyclo[C(CHCH)CHCHCHCH]* + H*", "rev-vdW-DF2": [0.0, 0.54, 8.7, 9.5, 10.0], "r²SCAN+rVV10": [-0.07, 0.51, 9.0, 9.7, 10.2], "optB88-vdW": [0.11, 0.64, 7.6, 8.5, 9.2], "RPBE": [0.12, 0.66, 7.4, 8.4, 9.1], "bonds_at_the_saddle": "C–H 1.61 Å", "log10_prefactor": 14.2}, {"step": "cyclo[C(CHCH)CHCHCHCH]* → cyclo[C(CHC)CHCHCHCH]* + H*", "rev-vdW-DF2": [0.0, 0.55, 8.5, 9.3, 9.9], "r²SCAN+rVV10": [-0.05, 0.56, 8.4, 9.3, 9.9], "optB88-vdW": [0.05, 0.62, 7.8, 8.8, 9.4], "RPBE": [0.02, 0.59, 8.0, 9.0, 9.6], "bonds_at_the_saddle": "C–H 1.59 Å", "log10_prefactor": 14.2}, {"step": "cyclo[C(CHC)CHCHCHCH]* → CHCHCHCHCCHC*", "rev-vdW-DF2": [0.27, 1.13, 1.5, 3.5, 4.9], "r²SCAN+rVV10": [0.23, 1.18, 0.9, 3.1, 4.5], "optB88-vdW": [0.34, 1.2, 0.8, 2.9, 4.4], "RPBE": [0.34, 1.2, 0.7, 2.9, 4.4], "bonds_at_the_saddle": "C–C 1.96 Å", "log10_prefactor": 13.5}, {"step": "cyclo[CH2CHCHCHCHCH]* → C6H6* + H*", "rev-vdW-DF2": [-0.6, 0.34, 10.4, 10.8, 11.2], "r²SCAN+rVV10": [-0.66, 0.33, 10.4, 10.9, 11.2], "optB88-vdW": [-0.53, 0.43, 9.5, 10.1, 10.5], "RPBE": [-0.47, 0.44, 9.3, 10.0, 10.4], "bonds_at_the_saddle": "C–H 1.51 Å", "log10_prefactor": 13.8}, {"step": "CHCHCHCHCCHC* → CCHCHCHCCHC* + H*", "rev-vdW-DF2": [-0.17, 0.43, 9.6, 10.3, 10.7], "r²SCAN+rVV10": [-0.29, 0.35, 10.4, 10.9, 11.3], "optB88-vdW": [-0.1, 0.51, 8.8, 9.6, 10.2], "RPBE": [-0.12, 0.49, 9.0, 9.7, 10.3], "bonds_at_the_saddle": "C–H 1.55 Å", "log10_prefactor": 14.0}, {"step": "C6H6* → C6H6(g)", "rev-vdW-DF2": [2.39, 2.39, -7.8, -3.4, -0.4], "r²SCAN+rVV10": [2.81, 2.81, -12.3, -7.1, -3.5], "optB88-vdW": [2.21, 2.21, -5.9, -1.8, 1.0], "RPBE": [11.1, 12.2, 13.0], "log10_prefactor": 17.6}, {"step": "Rh* → Rh(s)", "reaction_energy_eV": {"rev-vdW-DF2": -1.55, "r²SCAN+rVV10": -1.62, "optB88-vdW": -1.47, "RPBE": -1.36}}, {"step": "H* + O* → OH*", "times": "7", "rev-vdW-DF2": [0.29, 1.29, 0.6, 2.9, 4.5], "r²SCAN+rVV10": [0.29, 1.4, -0.6, 1.9, 3.7], "optB88-vdW": [0.25, 1.3, 0.4, 2.8, 4.4], "RPBE": [0.3, 1.27, 0.8, 3.1, 4.7], "bonds_at_the_saddle": "O–H 1.36 Å", "log10_prefactor": 14.2}, {"step": "2 OH* → H2O* + O*", "times": "7/2", "rev-vdW-DF2": [-0.26, 0.11, 12.1, 12.2, 12.2], "r²SCAN+rVV10": [-0.11, 0.26, 10.5, 10.9, 11.1], "optB88-vdW": [-0.26, 0.11, 12.1, 12.2, 12.2], "RPBE": [-0.53, 0.0, 13.0, 13.1, 13.1], "bonds_at_the_saddle": "O–H 1.32 Å, H–O 1.14 Å", "log10_prefactor": 13.2}, {"step": "H2O* → H2O(g)", "times": "7/2", "rev-vdW-DF2": [0.5, 0.5, 10.1, 10.8, 11.3], "r²SCAN+rVV10": [0.64, 0.64, 8.6, 9.6, 10.2], "optB88-vdW": [0.51, 0.51, 10.0, 10.7, 11.2], "RPBE": [0.08, 0.08, 13.0, 13.1, 13.1], "log10_prefactor": 15.2}]}, {"dose": "O3", "sum": "CCHCHCHCCHC* + 39/2 O3(g) → 7 CO2(g) + 39/2 O2(g) + 2 H2O(g) + 7/2 O*", "steps": [{"step": "O3(g) → O2* + O*", "times": "39/2", "note": "No minimum was found for O3*, whose pieces stand for it.", "rev-vdW-DF2": [-5.22, 0.0, 5.1, 5.0, 5.0], "r²SCAN+rVV10": [-5.83, 0.0, 5.1, 5.0, 5.0], "optB88-vdW": [-5.32, 0.0, 5.1, 5.0, 5.0], "RPBE": [-4.15, 0.0, 5.1, 5.0, 5.0]}, {"step": "CCHCHCHCCHC* + O* → CCHCCHCHCHCO*", "rev-vdW-DF2": [0.11, 1.67, -4.5, -1.4, 0.7], "r²SCAN+rVV10": [0.18, 1.84, -6.3, -2.9, -0.5], "optB88-vdW": [0.1, 1.68, -4.6, -1.5, 0.7], "RPBE": [0.03, 1.68, -4.6, -1.5, 0.7], "bonds_at_the_saddle": "C–O 1.91 Å", "log10_prefactor": 13.3}, {"step": "CCHCCHCHCHCO* → CHCHCHCCHC* + CO*", "rev-vdW-DF2": [-0.47, 0.75, 6.4, 7.8, 8.7], "r²SCAN+rVV10": [-0.46, 0.83, 5.6, 7.0, 8.1], "optB88-vdW": [-0.41, 0.74, 6.6, 7.9, 8.8], "RPBE": [-0.6, 0.54, 8.6, 9.6, 10.2], "bonds_at_the_saddle": "C–C 1.81 Å", "log10_prefactor": 14.3}, {"step": "CHCHCHCCHC* → CCHCHCCHC* + H*", "rev-vdW-DF2": [-0.27, 0.34, 10.7, 11.1, 11.5], "r²SCAN+rVV10": [-0.34, 0.31, 10.9, 11.4, 11.7], "optB88-vdW": [-0.22, 0.39, 10.1, 10.6, 11.0], "RPBE": [-0.24, 0.37, 10.3, 10.8, 11.2], "bonds_at_the_saddle": "C–H 1.56 Å", "log10_prefactor": 14.1}, {"step": "CCHCHCCHC* + O* → CCHCHC(O)CHC*", "rev-vdW-DF2": [0.36, 1.25, 0.0, 2.3, 4.0], "r²SCAN+rVV10": [0.38, 1.45, -2.2, 0.5, 2.4], "optB88-vdW": [0.33, 1.14, 1.1, 3.2, 4.8], "RPBE": [0.3, 1.11, 1.4, 3.5, 4.9], "bonds_at_the_saddle": "C–O 2.02 Å", "log10_prefactor": 13.2}, {"step": "CCHCHC(O)CHC* → CCHCO* + CHCHC*", "rev-vdW-DF2": [0.11, 0.86, 4.7, 6.3, 7.4], "r²SCAN+rVV10": [0.06, 0.98, 3.4, 5.2, 6.5], "optB88-vdW": [0.14, 0.84, 5.0, 6.5, 7.6], "RPBE": [0.04, 0.66, 6.9, 8.1, 8.9], "bonds_at_the_saddle": "C–C 1.93 Å", "log10_prefactor": 13.9}, {"step": "CCHCO* → CHC* + CO*", "rev-vdW-DF2": [0.63, 8.0, 9.1, 9.9], "r²SCAN+rVV10": [-0.65, 0.71, 7.1, 8.4, 9.3], "optB88-vdW": [-0.57, 0.55, 8.8, 9.8, 10.5], "RPBE": [-0.71, 0.41, 10.3, 11.0, 11.6], "bonds_at_the_saddle": "C–C 2.02 Å", "log10_prefactor": 14.7}, {"step": "CHCHC* → CCHC* + H*", "rev-vdW-DF2": [0.23, 0.75, 6.4, 7.6, 8.4], "r²SCAN+rVV10": [0.19, 0.75, 6.4, 7.6, 8.4], "optB88-vdW": [0.32, 0.84, 5.5, 6.8, 7.8], "RPBE": [0.29, 0.81, 5.8, 7.1, 8.0], "bonds_at_the_saddle": "C–H 1.63 Å", "log10_prefactor": 14.2}, {"step": "CCHC* → CHC* + C*", "rev-vdW-DF2": [-0.02, 1.13, 2.1, 4.2, 5.6], "r²SCAN+rVV10": [-0.18, 1.13, 2.2, 4.2, 5.6], "optB88-vdW": [0.04, 1.13, 2.2, 4.2, 5.6], "RPBE": [0.07, 1.18, 1.6, 3.7, 5.2], "bonds_at_the_saddle": "C–C 2.15 Å", "log10_prefactor": 14.1}, {"step": "CHC* + O* → CHCO*", "times": "2", "rev-vdW-DF2": [-0.22, 1.61, -4.2, -1.2, 0.9], "r²SCAN+rVV10": [-0.03, 1.78, -6.0, -2.7, -0.3], "optB88-vdW": [-0.32, 1.57, -3.7, -0.8, 1.3], "RPBE": [-0.56, 1.57, -3.8, -0.9, 1.2], "bonds_at_the_saddle": "C–O 1.90 Å", "log10_prefactor": 13.0}, {"step": "CHCO* → CO* + CH*", "times": "2", "rev-vdW-DF2": [-1.19, 0.24, 11.0, 11.4, 11.7], "r²SCAN+rVV10": [-1.33, 0.2, 11.4, 11.8, 12.0], "optB88-vdW": [-1.13, 0.32, 10.1, 10.7, 11.0], "RPBE": [-1.11, 0.31, 10.2, 10.8, 11.1], "bonds_at_the_saddle": "C–C 1.59 Å", "log10_prefactor": 13.5}, {"step": "O2* → O2(g)", "times": "39/2", "rev-vdW-DF2": [1.7, 1.7, -1.0, 2.1, 4.2], "r²SCAN+rVV10": [1.71, 1.71, -1.1, 2.0, 4.1], "optB88-vdW": [1.73, 1.73, -1.3, 1.8, 3.9], "RPBE": [0.92, 0.92, 7.3, 8.9, 10.0], "log10_prefactor": 17.0}, {"step": "CH* + O* → HCO*", "times": "2", "rev-vdW-DF2": [0.4, 1.68, -4.6, -1.5, 0.7], "r²SCAN+rVV10": [0.52, 1.84, -6.3, -2.9, -0.4], "optB88-vdW": [0.36, 1.69, -4.6, -1.5, 0.7], "RPBE": [0.28, 1.66, -4.4, -1.3, 0.9], "bonds_at_the_saddle": "C–O 1.81 Å", "log10_prefactor": 13.3}, {"step": "HCO* → CO* + H*", "times": "2", "rev-vdW-DF2": [-1.08, 0.34, 10.3, 10.8, 11.2], "r²SCAN+rVV10": [-1.15, 0.31, 10.7, 11.2, 11.5], "optB88-vdW": [-1.01, 0.39, 9.8, 10.4, 10.9], "RPBE": [-1.15, 0.35, 10.2, 10.8, 11.2], "bonds_at_the_saddle": "C–H 1.19 Å", "log10_prefactor": 13.9}, {"step": "C* + O* → CO*", "rev-vdW-DF2": [-0.96, 1.84, -6.1, -2.7, -0.3], "r²SCAN+rVV10": [-0.79, 2.03, -8.2, -4.4, -1.8], "optB88-vdW": [-1.0, 1.84, -6.1, -2.7, -0.3], "RPBE": [-1.24, 1.8, -5.7, -2.4, 0.0], "bonds_at_the_saddle": "C–O 1.86 Å", "log10_prefactor": 13.5}, {"step": "CO* + O* → CO2*", "times": "7", "rev-vdW-DF2": [0.95, 1.43, -2.1, 0.6, 2.5], "r²SCAN+rVV10": [1.12, 1.54, -3.2, -0.3, 1.7], "optB88-vdW": [0.86, 1.39, -1.6, 1.0, 2.9], "RPBE": [0.38, 1.36, -1.2, 1.3, 3.1], "bonds_at_the_saddle": "O–C 1.78 Å", "log10_prefactor": 13.2}, {"step": "CO2* → CO2(g)", "times": "7", "rev-vdW-DF2": [0.17, 0.17, 12.3, 12.4, 12.5], "r²SCAN+rVV10": [0.27, 0.27, 11.3, 11.6, 11.8], "optB88-vdW": [0.23, 0.23, 11.7, 11.9, 12.1], "RPBE": [-0.11, 0.0, 13.0, 13.1, 13.1], "log10_prefactor": 14.0}, {"step": "H* + O* → OH*", "times": "2", "values": "as above"}, {"step": "OH* + H* → H2O*", "times": "2", "rev-vdW-DF2": [0.03, 0.95, 4.0, 5.8, 7.0], "r²SCAN+rVV10": [0.17, 1.14, 2.0, 4.1, 5.5], "optB88-vdW": [-0.01, 0.94, 4.1, 5.8, 7.0], "RPBE": [-0.24, 0.77, 5.9, 7.3, 8.3], "bonds_at_the_saddle": "O–H 1.53 Å", "log10_prefactor": 14.1}, {"step": "H2O* → H2O(g)", "times": "2", "values": "as above"}]}]}, "competing_reactions": {"fastest_steps_of_each_reactant_and_ligand": {"Rh(EtCp)(chd)*": [{"step": "Rh(EtCp)(chd)* → Rh(cyclo[C(CHCH3)CHCHCHCH])(chd)* + H*", "values": "as above"}, {"step": "Rh(EtCp)(chd)* → Rh(chd)* + (EtCp)*", "note": "Its top isn't a converged saddle, but is held where a learned potential's was.", "rev-vdW-DF2": [-2.06, 0.37, 9.2, 9.7, 10.2], "r²SCAN+rVV10": [-2.21, 0.36, 9.2, 9.8, 10.2], "optB88-vdW": [-2.06, 0.36, 9.2, 9.8, 10.2], "RPBE": [-1.63, 0.64, 6.2, 7.3, 8.1], "log10_prefactor": 13.0}, {"step": "Rh(EtCp)(chd)* → Rh(cyclo[CH2CHCHCHCHCH])(EtCp)* + H*", "rev-vdW-DF2": [-2.26, 0.77, 6.1, 7.3, 8.2], "r²SCAN+rVV10": [-2.59, 0.81, 5.6, 6.9, 7.8], "optB88-vdW": [-2.11, 0.76, 6.1, 7.3, 8.2], "RPBE": [-0.92, 7.7, 8.7, 9.3], "bonds_at_the_saddle": "C–H 1.48 Å", "log10_prefactor": 14.0}, {"step": "Rh(EtCp)(chd)* → Rh(EtCp)(chd)(g)", "rev-vdW-DF2": [1.5, 1.5, 1.8, 4.5, 6.4], "r²SCAN+rVV10": [1.91, 1.91, -2.6, 0.9, 3.3], "optB88-vdW": [1.52, 1.52, 1.6, 4.4, 6.3], "RPBE": [-0.54, 0.0, 13.0, 13.1, 13.1], "log10_prefactor": 17.7}], "(EtCp)*": [{"step": "(EtCp)* → cyclo[C(CHCH3)CHCHCHCH]* + H*", "rev-vdW-DF2": [-0.46, 0.34, 10.3, 10.8, 11.2], "r²SCAN+rVV10": [-0.56, 0.31, 10.7, 11.1, 11.4], "optB88-vdW": [-0.39, 0.43, 9.4, 10.1, 10.5], "RPBE": [-0.27, 0.48, 8.9, 9.7, 10.2], "bonds_at_the_saddle": "C–H 1.42 Å", "log10_prefactor": 13.8}, {"step": "(EtCp)* + O* → cyclo[C(CHCH3)CHCHCHCH]* + OH*", "rev-vdW-DF2": [-0.17, 1.08, 2.7, 4.5, 5.8], "r²SCAN+rVV10": [-0.27, 1.16, 1.8, 3.8, 5.2], "optB88-vdW": [-0.14, 1.08, 2.7, 4.5, 5.8], "RPBE": [0.03, 1.02, 3.3, 5.0, 6.2], "bonds_at_the_saddle": "C–H 1.44 Å, H–O 1.14 Å", "log10_prefactor": 14.0}], "chd*": [{"step": "chd* → cyclo[CH2CHCHCHCHCH]* + H*", "rev-vdW-DF2": [-0.62, 0.29, 10.2, 10.7, 11.1], "r²SCAN+rVV10": [-0.73, 0.28, 10.3, 10.8, 11.1], "optB88-vdW": [-0.52, 0.32, 9.9, 10.4, 10.8], "RPBE": [-0.45, 0.31, 10.0, 10.5, 10.9], "bonds_at_the_saddle": "C–H 1.14 Å", "log10_prefactor": 13.3}, {"step": "chd* → chd(g)", "rev-vdW-DF2": [2.4, 2.4, -7.2, -2.7, 0.4], "r²SCAN+rVV10": [2.81, 2.81, -11.5, -6.3, -2.7], "optB88-vdW": [2.3, 2.3, -6.1, -1.9, 1.1], "RPBE": [0.7, 0.7, 11.0, 12.2, 13.1], "log10_prefactor": 18.4}]}, "the_precursor_alone": {"about": "One dose and purge of the precursor on the clean face at 400 °C, in rev-vdW-DF2's simulation.", "gases_given_off_less_taken_up_per_nm2": {"H2(g)": 8.4, "Rh(EtCp)(chd)(g)": -1.6, "C6H6(g)": 0.23, "chd(g)": 0.022}, "left_on_each_nm2": {"CCHCHC(C)CHC*": 2.4, "CCHCHC*": 0.47}, "one_of_its_routes": "Rh(EtCp)(chd)(g) → Rh(s) + C6H6(g) + CCHCHC(C)CHC* + 4 H2(g)", "steps": [{"step": "Rh(EtCp)(chd)(g) → Rh(EtCp)(chd)*", "values": "as above"}, {"step": "Rh(EtCp)(chd)* → Rh(cyclo[C(CHCH3)CHCHCHCH])(chd)* + H*", "values": "as above"}, {"step": "Rh(cyclo[C(CHCH3)CHCHCHCH])(chd)* → Rh(chd)* + cyclo[C(CHCH3)CHCHCHCH]*", "values": "as above"}, {"step": "Rh(chd)* → Rh(cyclo[CH2CHCHCHCHCH])* + H*", "values": "as above"}, {"step": "Rh(cyclo[CH2CHCHCHCHCH])* → Rh* + cyclo[CH2CHCHCHCHCH]*", "values": "as above"}, {"step": "cyclo[C(CHCH3)CHCHCHCH]* → cyclo[C(CHCH2)CHCHCHCH]* + H*", "values": "as above"}, {"step": "cyclo[C(CHCH2)CHCHCHCH]* → cyclo[C(CHCH)CHCHCHCH]* + H*", "values": "as above"}, {"step": "cyclo[C(CHCH)CHCHCHCH]* → cyclo[C(CHC)CHCHCHCH]* + H*", "values": "as above"}, {"step": "cyclo[C(CHC)CHCHCHCH]* → CHCHCHC(CH)CHC*", "rev-vdW-DF2": [0.55, 1.17, 0.9, 3.0, 4.5], "r²SCAN+rVV10": [0.51, 1.19, 0.7, 2.8, 4.3], "optB88-vdW": [0.66, 1.26, -0.1, 2.2, 3.8], "RPBE": [0.67, 1.26, -0.1, 2.2, 3.8], "bonds_at_the_saddle": "C–C 1.99 Å", "log10_prefactor": 13.3}, {"step": "CHCHCHC(CH)CHC* → CCHCHC(CH)CHC* + H*", "rev-vdW-DF2": [-0.14, 0.44, 9.7, 10.4, 10.8], "r²SCAN+rVV10": [-0.21, 0.41, 10.0, 10.6, 11.0], "optB88-vdW": [-0.07, 0.51, 9.0, 9.8, 10.3], "RPBE": [-0.1, 0.49, 9.2, 9.9, 10.5], "bonds_at_the_saddle": "C–H 1.59 Å", "log10_prefactor": 14.2}, {"step": "cyclo[CH2CHCHCHCHCH]* → C6H6* + H*", "values": "as above"}, {"step": "CCHCHC(CH)CHC* → CCHCHC(C)CHC* + H*", "rev-vdW-DF2": [-0.15, 0.42, 10.3, 10.9, 11.3], "r²SCAN+rVV10": [-0.17, 0.44, 10.0, 10.7, 11.1], "optB88-vdW": [-0.15, 0.42, 10.2, 10.8, 11.3], "RPBE": [-0.29, 0.3, 11.5, 11.9, 12.2], "bonds_at_the_saddle": "C–H 1.59 Å", "log10_prefactor": 14.6}, {"step": "C6H6* → C6H6(g)", "values": "as above"}, {"step": "2 H* → H2*, with no saddle by assumption", "times": "4", "note": "Many starts of H2* fell apart as they relaxed on the learned potential PET-MAD, so the simulation lets it split and rejoin with no saddle, beside any path that has one. DFT didn't test that.", "reaction_energy_eV": {"rev-vdW-DF2": 0.57, "r²SCAN+rVV10": 0.62, "optB88-vdW": 0.53, "RPBE": 0.53}}, {"step": "H2* → H2(g)", "times": "4", "rev-vdW-DF2": [0.47, 0.47, 9.4, 10.2, 10.7], "r²SCAN+rVV10": [0.65, 0.65, 7.4, 8.6, 9.3], "optB88-vdW": [0.39, 0.39, 10.3, 10.9, 11.3], "RPBE": [0.22, 0.22, 12.0, 12.3, 12.6], "log10_prefactor": 14.3}, {"step": "Rh* → Rh(s)", "values": "as above"}]}, "by_thermodynamics": {"about": "Each reactant's most favourable overall reaction by itself or with the film, whatever its rate, among the calculated solids and this network's gases, by rev-vdW-DF2's free energy at 300 °C.", "Rh(EtCp)(chd)": {"reaction": "Rh(EtCp)(chd)(g) → Rh(s) + 35/4 C(s) + 17/4 CH4(g)", "electronic energy, and free energy at 200, 300 and 400 °C with each gas at 1 bar, in eV": {"rev-vdW-DF2": [-5.1, -7.24, -7.64, -8.02], "r²SCAN+rVV10": [-5.25, -7.4, -7.79, -8.17], "optB88-vdW": [-5.29, -7.44, -7.83, -8.21], "RPBE": [-4.25, -6.39, -6.79, -7.17]}, "agreement": "The functionals agree on the sign at 300 °C, where they differ by up to 1.04 eV, or 14% of its mean size."}, "O3": {"reaction": "3/2 Rh(s) + O3(g) → 3/2 RhO2(s)", "electronic energy, and free energy at 200, 300 and 400 °C with each gas at 1 bar, in eV": {"rev-vdW-DF2": [-5.55, -4.43, -4.21, -3.99], "r²SCAN+rVV10": [-6.35, -5.22, -5.01, -4.79], "optB88-vdW": [-5.94, -4.82, -4.6, -4.38], "RPBE": [-4.22, -3.1, -2.88, -2.67]}, "agreement": "The functionals agree on the sign at 300 °C, where they differ by up to 2.13 eV, or 51% of its mean size."}}, "decomposition_in_the_gas": {"method": "Single points in Gaussian bases in our DFT code, on PBE0-D3(BJ) structures, for the single steps that a search with the learned potential OrbMol-v2 found likeliest. Saddles have transition-state theory's rates, and bonds that break without one a ceiling, from rejoining at every collision. The rates are for 10 Pa of the vapour in 100 Pa of N2, and are forward ones alone, so less is lost where the products rejoin. Surfaces, chains and routes of several steps aren't counted, and can be far faster. Against 5 measured rates of silanes' and aluminium alkyls' eliminations at high pressure, the rates were off by a mean factor of 18.1 in ωB97M-V, 19.8 in PBE0-D3(BJ) and 86.0 in r²SCAN-D4. As free-energy barriers, in ωB97M-V, 8 differences between them of over 0.2 eV (0.68 on average) were 29% off, and 100% had the right sign. So ωB97M-V missed our pass mark (tenfold, with differences under 50% off and 85% right in sign). No transition metal's rate was checked, nor the slowing at low pressure. These rates aren't in the simulation.", "Rh(EtCp)(chd)": {"fastest_at_400_°C": "Rh(EtCp)(chd) → Rh(EtCp) + chd", "doubts": ["A cyclic diene can pass its hydrogens to the metal and on to another ligand, or lose them as H2, in several steps, which the total lacks.", "Some of these results are doubtful; see the notes after them."], "log10 of a ceiling on the calculated channels' forward rate per second at 200, 300 and 400 °C": {"ωB97M-V": [-13.1, -7.1, -2.9], "PBE0-D3(BJ)": [-15.3, -8.9, -4.4], "r²SCAN-D4": [-17.5, -10.7, -6.0], "ωB97M(2)": [-20.3, -13.0, -7.9], "CCSD(T)": [-18.8, -11.8, -6.9]}, "notes_on_the_results": {"doubts": ["The fastest channel, Rh(EtCp)(chd) → Rh(EtCp) + chd, needs a change of spin, so its real rate may be lower by many powers of ten.", "ωB97M-V's energy of Rh(EtCp)(chd) → Rh(EtCp) + chd is 52 kJ/mol below CCSD(T)'s 373 (both electronic), so the main value is unsure."]}}, "O3": {"fastest_at_400_°C": "O3 → O2 + O", "log10 of a ceiling on the calculated channels' forward rate per second at 200, 300 and 400 °C": {"ωB97M-V": [0.5, 1.8, 2.7], "PBE0-D3(BJ)": [0.5, 1.8, 2.7], "r²SCAN-D4": [-1.4, 0.2, 1.4], "ωB97M(2)": [0.3, 1.6, 2.5], "CCSD(T)": [-1.6, 0.1, 1.3]}}}}, "simulated_growth": {"about": "Simulated every 25 °C. Growth is the metal's atoms a nm² in the last cycle, and counts from 0.15. It's unlimited, as in chemical vapour deposition, if it's over 30 or if a dose of the precursor by itself still deposits over a quarter as much after 200 to 1,900 s of it, on the shared steps, which lack any traps or routes that this cycle's add. That deposit may then still be changing, by tenfold or more. What one reactant deposits otherwise is named at about that share, and etching is a net loss of the metal. Such rates assume an endless supply of gas. Self-limited growth needn't be saturated, since the cycle may clear the residues that stop a reactant by itself. A window is where growth is self-limited, the metal's share of the deposit is within 9 at.% of the film's, the precursor doesn't go on depositing with its residues, and no foreign solid is named. One is named only if it's favoured at the end of every dose (in unlimited growth, of the precursor's), among the elements and the incomplete set of compounds, nearly all binary, that were calculated. The face also has to hold over one atom a nm² of each of its foreign elements, even if only in whole ligands, so a solid may be favoured within a window too. Of several, the one that gains most for each of its atoms is named, though another may be more stable. All four functionals put every checked deposition from a halide, a carbonyl or RuO4 too far uphill, by about half of its enthalpy's mean size, so a lack of growth, or etching, may be false even where they agree.", "doubt": "The precursor's carbon has no sink in the model's main runs, so any that stays shuts the face, and limits the growth by assumption. A lack of deposition by the precursor alone, or a window's upper end, is therefore no sign that it's stable. In the other limit, if its carbon can also become graphite with no barrier, which may be too easy, the precursor alone first goes on depositing at 325 °C in rev-vdW-DF2. Only bare C atoms and chains become graphite, so any other fragments can jam the face, and delay that by over 100 K. RhO2 leaves as fast as its vapour pressure in the model allows at 350 °C in RPBE. That rate is an upper bound, and the pressure can be several powers of ten off, so any etching, onset or end of growth there is unsure. Whether rev-vdW-DF2 has a window rests on which adsorbates are assumed to crowd each other.", "rev-vdW-DF2": {"outcomes": {"50 to 150 °C": "no growth of Rh, with solid RhO2 favoured", "175 to 650 °C": "self-limited growth"}, "°C": [100, 150, 200, 250, 300, 350, 400], "Rh in a cycle": [0, 0, 2.9, 2.8, 2.4, 2.1, 2.1], "Rh from the precursor alone, with no sink for its carbon": [0, 0, 0, 0, 0, 0, 0], "Rh from the precursor alone, if its residues can form solids, and its carbon graphite, with no barrier": [0, 0, 0, 0.007, 0, 3.3, 6.0], "C left in broken ligands by its first dose": [18, 18, 19, 19, 19, 19, 19], "at_150_°C_where_the_cycles_give_no_growth": {"left_on_each_nm2": {"O*": 16, "RhO(chd)*": 2.4, "CCHC*": 0.18, "CCHCHC(C)CHC*": 0.17}}}, "r²SCAN+rVV10": {"outcomes": {"50 to 175 °C": "no growth of Rh, with solid RhO2 favoured", "200 to 650 °C": "self-limited growth"}, "°C": [100, 150, 200, 250, 300, 350, 400], "Rh in a cycle": [0, 0, 2.9, 3.0, 3.0, 2.8, 2.4], "Rh from the precursor alone, with no sink for its carbon": [0, 0, 0, 0, 0, 0, 0], "Rh from the precursor alone, if its residues can form solids, and its carbon graphite, with no barrier": [0, 0, 0, 0, 0.017, 3.3, 3.7], "C left in broken ligands by its first dose": [19, 20, 20, 20, 20, 20, 20], "at_175_°C_where_the_cycles_give_no_growth": {"left_on_each_nm2": {"O*": 16, "RhO(chd)*": 2.5, "CCHC*": 0.1, "CCHCHC(C)CHC*": 0.068}}}, "optB88-vdW": {"outcomes": {"50 to 150 °C": "no growth of Rh, with solid RhO2 favoured", "175 °C": "self-limited growth, with solid RhO2 favoured", "200 to 650 °C": "self-limited growth"}, "°C": [100, 150, 200, 250, 300, 350, 400], "Rh in a cycle": [0, 0, 2.9, 3.0, 2.8, 2.5, 2.3], "Rh from the precursor alone, with no sink for its carbon": [0, 0, 0, 0, 0, 0, 0], "Rh from the precursor alone, if its residues can form solids, and its carbon graphite, with no barrier": [0, 0, 0, 0, 0, 3.4, 5.8], "C left in broken ligands by its first dose": [18, 18, 18, 18, 18, 18, 18], "at_150_°C_where_the_cycles_give_no_growth": {"left_on_each_nm2": {"O*": 16, "RhO(chd)*": 2.6}}}, "RPBE": {"outcomes": {"50 to 350 °C": "no growth of Rh, with solid RhO2 favoured", "375 to 425 °C": "no growth of Rh", "450 to 650 °C": "etching"}, "°C": [100, 150, 200, 250, 300, 350, 400], "Rh in a cycle": [0, 0, 0, 0, 0, -0.068, -0.13], "Rh from the precursor alone, with no sink for its carbon": [0, 0, 0, 0, 0, 0, 0], "Rh from the precursor alone, if its residues can form solids, and its carbon graphite, with no barrier": [0, 0, 0, 0, 0, 0, 0], "C left in broken ligands by its first dose": [0, 0, 0, 0, 0, 0, 0], "at_400_°C_where_the_cycles_give_no_growth": {"left_on_each_nm2": {"O*": 7.9}}}, "rev-vdW-DF2, if every adsorbate crowds every other": {"50 to 250 °C": "no growth of Rh, with solid RhO2 favoured", "275 to 650 °C": "self-limited growth, with solid C favoured"}}, "one_simulated_cycle": {"about": "Cycle 3 of rev-vdW-DF2's simulation at 300 °C, on each nm². Only the largest amounts are given.", "doses": [{"dose": "Rh(EtCp)(chd)", "gases_given_off_less_taken_up": {"H2(g)": 6.0, "H2O(g)": 4.9, "CO2(g)": 2.6, "Rh(EtCp)(chd)(g)": -2.4, "C6H6(g)": 1.6, "CO(g)": 0.51, "chd(g)": 0.0096}, "left_after_its_purge": {"O*": 3.3, "CCHCHC*": 0.91, "CCHCHCHCCHC*": 0.89, "CCHCHC(C)CHC*": 0.86, "CCHC*": 0.36, "CCHCCHC*": 0.14}}, {"dose": "O3", "gases_given_off_less_taken_up": {"O2(g)": 24000000, "O3(g)": -16000000, "CO2(g)": 18, "H2O(g)": 4.0, "H2(g)": 0.37}, "left_after_its_purge": {"O*": 14}}]}, "simulated_window_up_to_400_°C": {"rev-vdW-DF2": "175 to 400 °C", "r²SCAN+rVV10": "200 to 400 °C", "optB88-vdW": "200 to 400 °C", "RPBE": "none", "agreement": "The functionals disagree on whether there is one.", "rev-vdW-DF2, if every adsorbate crowds every other": "none", "rev-vdW-DF2, if the steps whose tops weren't found have no barrier": "175 to 400 °C", "what the precursor's own deposition leaves of each window if its carbon can also become graphite with no barrier": {"rev-vdW-DF2": "175 to 300 °C", "r²SCAN+rVV10": "200 to 325 °C", "optB88-vdW": "200 to 300 °C"}, "caveat": "Within rev-vdW-DF2's window, a long dose of the precursor by itself favours solid C. It might go on decomposing on that solid, which the model can't show, so a real window may end far lower.", "solids_within_a_cycle": "At 300 °C rev-vdW-DF2 favours solid C after Rh(EtCp)(chd), by 0.72 eV an atom; and RhO2 after O3, by 1.18 eV an atom. The model keeps such atoms on top, for another dose to remove, so a real film may be less pure, or that solid.", "self-limited growth, without the window's other conditions": {"rev-vdW-DF2": "175 to 400 °C", "r²SCAN+rVV10": "200 to 400 °C", "optB88-vdW": "175 to 400 °C", "RPBE": "none"}}}